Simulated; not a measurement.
{"formula": "La3FeO7", "space_group": "Cmcm", "property": "surface energy and band edges", "of": {"face": "(0 0 1)", "terminations": ["La2O3, with 2 O at 1.55 Å beneath it as cut", "2 O, with LaFe at 0.32 Å beneath it as cut"]}, "method": {"name": "r²SCAN on a slab, with HSE06 for the band edges that are marked so", "program": "dft", "known_error": "We haven't tested such a face's values against measurement."}, "notes": ["The slab was started in the crystal's magnetic order, and no other was tried at the face.", "The moments are sizes, for each element's outermost atoms, however deep those lie. Each is within a sphere whose radius is about 0.4 of its atom's shortest bond, so a change in that bond at the face changes the value by that alone.", "The cut breaks 14.7 La–O (2.40 to 2.73 Å) and 2.4 Fe–O (1.95 Å) bonds per nm², for the two new faces together.", "The slab's two sides differ, so its energy and stress are their means, and any pair of numbers is in the order of the terminations.", "The slab's atoms weren't shaken in DFT, so any distortion that orders the orbitals at the face may have been missed. In our tests with a U on six faces whose ions have a choice of orbitals, shaking lowered two surface energies, by 12 and 23%.", "The slab is bare and stoichiometric. A learned potential (PET-OMat) chose its cut and starting positions, from which r²SCAN relaxed it, with its middle held. A reconstruction may have been missed.", "The remaining notes are on the crystal's structure and ground state.", "r²SCAN can choose the wrong magnetic order, or give one to a crystal that really has none."], "caution": "Some of these results are doubtful; see the notes after them.", "values": {"mean_surface_energy_J_per_m2": 0.93, "ionisation_energy_eV": null, "electron_affinity_eV": null, "mean_tensile_surface_stress_averaged_over_directions_N_per_m": 0.2, "outer_atoms_move_out_from_slab_middle_A": [{"La": -0.2, "O": {"least": -0.2, "greatest": 0.01}}, {"O": -0.07}], "moment_within_spheres_of_topmost_atoms_μB": [{"Fe": 2.29}, {"Fe": 2.78}], "their_moment_within_spheres_in_the_crystal_μB": [{"Fe": 2.38}, {"Fe": 2.38}]}, "structure": {"cell": {"a": 11.258, "b": 7.26, "c": 7.488}, "sites": [["La", "4a", 0, 0, 0], ["La", "8g", 0.2128, 0.3357, 0.25], ["Fe", "4b", 0, 0.5, 0], ["O", "4c", 0, 0.4225, 0.25], ["O", "8g", 0.1309, 0.0388, 0.25], ["O", "16h", 0.1176, 0.3266, 0.5427]], "relaxed_in": "r²SCAN", "starting_structure": "a guess, made by putting other elements into another crystal's structure, and relaxing or resizing it with learned potentials", "slab": {"atoms": 66, "thickness_A": 22.5, "surface_cell": {"a": 6.7, "b": 6.7, "gamma": 114.4}}}, "ground_state": {"method": "r²SCAN", "program": "dft", "energy_above_hull_meV_per_atom": 16, "magnetic_order": "ferromagnetic", "kind_of_order_is_decided_in_this_method": false}, "notes_on_the_results": {"notes": ["Once relaxed, the slab seems to have an electric field inside, which tilts its levels from one face to the other. So its levels are unreliable, and aren't given as values.", "In r²SCAN+U (U = 2.5 eV on Fe) the crystal is a metal. Here it's relaxed and cut without the U, which our slabs keep only for closed shells, or for magnets with a clear gap. The slab's d or f electrons may still have settled in other orbitals than the crystal's, which isn't checked directly.", "Another cut of this face gives 0.87 J/m².", "Another cut of this face, which the learned potential puts about as low or lower, wasn't calculated to the end or failed a check.", "The remaining notes are on the crystal's structure and ground state.", "The magnetic order is undecided, since the lowest states are too close to rank with confidence.", "The gap depends on the order: in r²SCAN and on the same k-points, another state, with opposed spins and no net moment, has a gap that is 0.05 eV wider.", "Without a U, the gap in r²SCAN of a compound with moments on an open d shell can be several times too narrow."]}, "run_times": {"this_property": ["The learned potential PET-OMat, first guess at the structure, which DFT may not use (22 atoms): 11 s on 4 vCPUs (AMD EPYC).", "The learned potential PET-OMat, screening and relaxations of candidate slabs, 3 runs (at most 96 atoms): from 2.7 min (1 face) to 11 min (12 faces) on 16 vCPUs (AMD EPYC), summing to 16 min.", "r²SCAN single point, 34 runs (spin-polarised): from 17 s (22 atoms, 5×5×5 k-mesh) to 21 min (132 atoms, 32 k-points, cell with vacuum) on 16 vCPUs (AMD EPYC), summing to 2.3 h.", "r²SCAN single point, 4 runs (132 atoms, spin-polarised, cell with vacuum): from 10 min (36 k-points) to 18 min (45 k-points) on 32 vCPUs (AMD EPYC), summing to 54 min.", "r²SCAN relaxation in a fixed cell, 12 runs (spin-polarised, cell with vacuum): from 78 s (44 atoms, 30 k-points, 2 steps) to 22 min (132 atoms, 18 k-points, 11 steps) on 16 vCPUs (AMD EPYC), summing to 68 min.", "HSE06 single point with band energies, 3 runs (22 atoms, 3×3×3 k-mesh, spin-polarised): from 43 s to 60 s (both of those: bands at 4 k-points) on 16 vCPUs (AMD EPYC), summing to 2.5 min.", "PBEsol+U single point, 6 runs (22 atoms, 8 k-points, spin-polarised): 11 to 17 s each on 4 vCPUs (AMD EPYC), summing to 88 s.", "PBEsol+U search for the lowest filling of the orbitals (22 atoms, 8 k-points, spin-polarised, light settings): 70 s on 4 vCPUs (AMD EPYC).", "r²SCAN single point with band energies (22 atoms, 3×3×3 k-mesh, bands at 1 k-point, spin-polarised): 17 s on 4 vCPUs (AMD EPYC).", "r²SCAN single point with band energies, 4 runs (spin-polarised): from 11 s (22 atoms, 64 k-points, bands at 1 k-point) to 7.8 min (132 atoms, 12 k-points, bands at 17 k-points, cell with vacuum) on 16 vCPUs (AMD EPYC), summing to 15 min.", "HSE06 single point, 5 runs (spin-polarised, cell with vacuum): from 3.1 min (44 atoms, 9 k-points) to 22 min (88 atoms, 6 k-points) on 16 vCPUs (AMD EPYC), summing to 74 min.", "Together these used 113 vCPU-hours.", "These runs were for 8 cuts of its faces together."]}}